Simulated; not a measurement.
{"formula": "MgScS2", "space_group": "R-3m", "property": "electric field gradients and quadrupole couplings", "method": {"name": "r²SCAN", "program": "dft", "known_error": "In our tests on 74 crystals, 83 quadrupole couplings of various elements lay typically 10% from the measured ones, and within 25% four times in five, though small ones can be far off."}, "notes": ["The gradients are for atoms at rest. Vzz is the tensor's principal value of largest size. A coupling is the size of eQVzz/h, for the isotope's tabulated quadrupole moment Q (Stone, IAEA, INDC(NDS)-0833, 2021)."], "caution": "Some of these results are doubtful; see the notes after them.", "values": {"sites": {"Mg": {"Vzz_1e21_V_per_m2": 0.01}, "Sc": {"Vzz_1e21_V_per_m2": -0.39, "asymmetry": 0.0, "Vzz_axis": "along c", "isotope": "45Sc", "quadrupole_coupling_size_MHz": 2.08, "highest_NQR_line_MHz": 0.446}, "S": {"Vzz_1e21_V_per_m2": 0.55, "asymmetry": 0.0, "isotope": "33S", "quadrupole_coupling_size_MHz": 0.931, "highest_NQR_line_MHz": 0.465}}}, "structure": {"cell": {"a": 3.639, "c": 18.508}, "sites": [["Mg", "3a", 0, 0, 0], ["Sc", "3b", 0, 0, 0.5], ["S", "6c", 0, 0, 0.2523]], "relaxed_in": "r²SCAN", "starting_structure": "a calculated one from the Alexandria database"}, "ground_state": {"method": "r²SCAN", "program": "dft", "energy_above_hull_meV_per_atom": 91, "magnetic_order": "none"}, "notes_on_the_results": {"notes": ["At Mg and S, a coarser mesh of k-points may change the gradient by up to a quarter, or by 0.04 × 10²¹ V/m² where it is small.", "At Mg the asymmetry comes out as 0.00, and 25Mg's coupling and highest NQR line as 0.04 and 0.012 MHz. Only Vzz is given as a value, and it shows only that the gradient is near zero, since in a metal so small a one may be mostly the k-mesh's noise."]}, "run_times": {"this_property": ["r²SCAN single point with electric field gradients (4 atoms, 16,384 k-points): 11 s on 16 vCPUs (AMD EPYC).", "r²SCAN single point with electric field gradients (4 atoms, 5,324 k-points): 22 s on 4 vCPUs (Intel Xeon).", "Together these used 4.4 vCPU-minutes."]}}